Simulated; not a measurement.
{"formula": "ZnS", "space_group": "P6_3mc", "property": "point defect", "of": {"defect": "In on Zn's site"}, "method": {"name": "r²SCAN supercell at one k-point, searched from several starting structures in PBEsol, corrected for its size, and set against HSE06's band edges, with the energies of the states that are stable or nearly so from a larger supercell of 96 atoms", "program": "VASP 6.6.1, with our DFT code for the band edges and the permittivity, and pydefect 0.10.1 for the correction", "known_error": "Twenty donors' levels were 0.15 eV from measured ones on average, but the seven deeper than 0.1 eV were 0.4 off and the worst 1.4; formation energies were 0.5 eV off for Schottky and Frenkel pairs, nearly all in halides, and a like calculation of neutral oxygen vacancies was 0.8 eV off; those tests had no larger supercell."}, "notes": ["Charges from +1 to −1 were calculated, in a supercell of 48 atoms whose images lie 9.8 Å apart. There, at one mean-value k-point, away from Γ, VASP relaxed 13 defect structures with PBEsol, and then, with r²SCAN, the best at each charge that the defect held. A relaxation stops, often at its first step in the second functional, once it is predicted to gain under 4 meV more in the first or 8 meV in the second, and that gain is counted. One that runs out of steps may have up to 50 meV left. The size correction (after Kumagai and Oba) uses a static permittivity of 8.2 to 8.8 by axis.", "The remaining notes are on the crystal's structure and ground state.", "The gap in r²SCAN is typically 20 to 30% too narrow, by our tests."], "caution": "Some of these results are doubtful; see the notes after them.", "values": {"host_band_gap_eV": 3.44, "stable_charges": null, "transition_levels": [{"charges": "+1/0", "above_valence_band_eV": null, "below_conduction_band_eV": null}, {"charges": "0/-1", "above_valence_band_eV": null, "below_conduction_band_eV": null}], "formation_energy_with_fermi_level_at_valence_band_top_eV": {"+1": -1.48, "0": null, "-1": 4.64}, "formation_energy_with_fermi_level_in_mid_gap_eV": 0.24, "growth_for_these_energies": {"favours_the_defect": "most", "chemical_potentials_from_elements_at_0_K_eV": {"In": 0.0, "Zn": -0.55}, "in_equilibrium_with": ["solid InS from the Materials Project"]}, "unpaired_electrons": {"+1": 0, "0": 1, "-1": 0}}, "structure": {"cell": {"a": 3.806, "c": 6.245}, "sites": [["Zn", "2b", "1/3", "2/3", 0], ["S", "2b", "1/3", "2/3", 0.3743]], "relaxed_in": "r²SCAN", "starting_structure": "a measured one from the Crystallography Open Database"}, "ground_state": {"method": "r²SCAN", "program": "our DFT code", "energy_above_hull_meV_per_atom": 0, "magnetic_order": "none"}, "notes_on_the_results": {"notes": ["Aligned by the mean electrostatic potential, HSE06's valence-band top lies 0.46 eV below r²SCAN's, and its conduction-band bottom 0.20 eV above r²SCAN's, whose gap is 2.78 eV with the supercell's settings. Unless it is said below, a deep level stays put while those edges move, so its depth changes by that edge's shift.", "With r²SCAN, VASP also relaxed the states that are stable or nearly so in a larger supercell, of 96 atoms whose images lie 12.5 Å apart, and corrected them likewise. That changed their energies by 0.00 eV at +1, −0.03 eV at 0, −0.04 eV at 0 with the electron trapped and +0.02 eV at −1. The results include those changes, while the structures, the relaxation that follows a capture and any other state's energy are the first cell's. Counting from the valence-band top, the first cell alone gave (+1/0) at 2.76 eV; (0/−1) unsettled at 3.34 eV. Not all of that is settled.", "The charges' crossing (+1/−1) lies 3.06 eV above the valence-band top.", "At a charge of +1, it has 4 S at 2.46 Å, where Zn had 4 S at 2.33 Å. At a charge of −1, it has 4 S at 2.71 to 3.00 Å, where Zn had 4 S at 2.33 Å, and lies 0.5 Å off the site, and one S atom has moved 1.2 Å away from the defect's site. At a charge of 0 the defect has the localised electron. 40% of its orbital is on one In, with 48% in all on four S nearby. The In's 4 bonds to S, of 2.46 Å, lengthen by 0.15 Å.", "The following capture's numbers are only for information, and aren't settled, since the energy of one of its two charges isn't. At a charge of 0 the defect can capture a hole from the valence-band top, which frees 2.72 eV. The atoms then move, by 2.3 amu^½ Å in mass-weighted distance, and give 0.70 eV to phonons, so the emission peaks at 2.02 eV. Of that relaxation, 0.14 eV is the correction for the cell's size, mostly for the ions' polarisation beyond it. The motion and its forces are only those within the cell. By the forces that set off that motion, the phonons' mean energy is 34 meV, and so the Huang–Rhys factor is 21. That makes the band 0.36 eV wide at half its height in the cold, and 0.48 eV at 300 K. The two states' parabolas cross 1.5 eV up, which is the classical barrier to capture without light. Any error in HSE06's gap passes into these energies.", "At a charge of 0 the electron is loosely trapped. In our tests such ones came out up to 1.1 eV deeper than in HSE06, so that charge's energy and levels aren't settled.", "These numbers aren't settled, and are only for information. The charges that came out stable are +1, 0 and −1. With the Fermi level at the valence-band top, the formation energy came out at 1.24 eV at a charge of 0. A localised carrier's energy is from an orbital of the distorted cell without it, and moves with its band edge from r²SCAN to HSE06. Counted from the valence-band top, the runs put the level (+1/0) at 2.72 eV and the level (0/−1) at 3.40 eV.", "With the Fermi level less than 1.48 eV above the valence-band top its energy is below zero, so it would form until it had pushed the Fermi level back.", "Only the nearest neighbours are listed, so longer bonds may be left out. HSE06 often makes so wide a gap too narrow, by a few tenths of an eV or, in the widest, by over 2 eV, so levels may lie further from one edge or both than is given, and one just inside the true gap may be missed. The edges' error also passes into the formation energies of charged states, and of those with a shallow or localised carrier.", "Another form of this crystal is 3 meV per atom lower, so this one may be unstable to a distortion that this supercell can't hold."]}, "run_times": {"this_property": ["Our DFT code, r²SCAN single point (4 atoms, 144 k-points): 4 s on 4 vCPUs (Intel Xeon 6975P-C).", "Our DFT code, HSE06 single point (4 atoms, 144 k-points): 5 s on 16 vCPUs (AMD EPYC).", "Our DFT code, r²SCAN single point with band energies (4 atoms, 320 k-points, bands at 4 k-points): 2 s on 4 vCPUs (AMD EPYC 9R45).", "Our DFT code, r²SCAN DFPT Γ-point phonons, permittivity and Born charges with their ground state (4 atoms, 245 k-points, further k-points of its own for the field's response): 39 s on 4 vCPUs (Intel Xeon Platinum 8488C).", "pydefect, finite-size charge corrections, 20 runs: 2 to 5 s each on 4 vCPUs (AMD EPYC), summing to 53 s.", "Its runs, timed or not, include those on the perfect crystal, and any on an element, but not those behind its hull of competing phases."]}}